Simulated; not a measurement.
{"fragment": "Al(C2H5)3", "formula": "AlC6H15", "covered_by": "Cl*, 6 in the cell, or 5.6 a nm²", "face": "RuAl(100)", "about": "Part of a network of reactions for the thermal atomic layer deposition of RuAl on itself. The slab was cut from the crystal at rev-vdW-DF2's lattice (a = 2.993 Å), and is 8.8 Å thick, with its lowest 57% of atoms held and Al outermost. In rev-vdW-DF2 it had the lowest surface energy of 8 endings of 5 low-index faces that aren't polar, each in its smallest cell, at chemical potentials midway between those of the film's equilibria with its two neighbouring solids. In rev-vdW-DF2's tests of this slab with Cl, CO and an adatom, a finer k-mesh than the energies' moved an energy of adsorption by up to 0.02 eV (0.9%), a wider cell (where the site was the same) by 0.02 eV (0.9%), and more held layers by 0.02 eV (1.2%), where the percentages are of those energies' mean size.", "method": "Plane-wave PAW DFT in our DFT code. rev-vdW-DF2 made the structures and vibrations, from starts that learned potentials proposed, and r²SCAN+rVV10, optB88-vdW and RPBE are single points on those structures. optB88-vdW is close kin to rev-vdW-DF2, so their agreement shows little. RPBE has no dispersion, so it binds large fragments too weakly, to the slab and to each other. A star marks what is adsorbed. Energies are electronic, with no zero-point energy unless they say so. PET-MAD ran with D3 dispersion. The slab is Al48Ru36, with its lowest 48 atoms held, in a cell of 1.07 nm² by 30 Å, with a dipole correction. Its k-mesh is 2×2 shifted for structures and 3×3 for energies, which are extrapolated from a Gaussian smearing of 0.2 eV. Each energy had a search for lower electronic states. rev-vdW-DF2's also tested for a magnet, and the other methods have spin only where it found one. In a bond or a structure the slab's atoms are marked (s) and the layer's (l), and z is from the slab's highest atom under the layer alone. Atoms count as bonded within 1.22 times the sum of their covalent radii plus 0.1 Å, and hollows of different stacking aren't told apart. Wavenumbers are with the slab held still, so by the reduced mass the stretch of a bond to one of its atoms is too low, by up to about half where that atom is much the lighter. The layer is held still too, so the stretch of a heavy atom's bond to one of its light atoms can be several times too low. The layer's copies are spectators, and whatever the equation names is added to them. Every structure has that same count, which stay whole on the slab but are arranged anew, and its energy is taken against the layer alone, as its own search arranged it, which needn't be the lowest way. What is added can squeeze the spectators into the rest of a small cell, which can cost more than on a wide face at this coverage. Only a metal atom that is added, bare or in a complex, may bond to spectators, and not if one of its ligands is their like. Any other bond to one counts as another species, and so as another step. Whether such a layer would form, or last at a process's temperature, isn't tested here.", "the_layer_alone_in_rev-vdW-DF2": {"copies_by_their_bonds": {"Cl to 1 Al": 3, "Cl to 2 Al": 3}}, "known_errors": ["Against 9 binding energies of H, O and small molecules on Ru, Rh and Ir, derived from measurements, the mean absolute error was 0.33 eV (29% of the mean size) in rev-vdW-DF2, 0.49 (43%) in r²SCAN+rVV10, 0.33 (29%) in optB88-vdW and 0.29 (25%) in RPBE. In rev-vdW-DF2, all of them were too strong. RPBE's error is mostly that of NH₃ and two alkanes, which it binds too weakly or not at all. In rev-vdW-DF2, 7 differences between them of over 0.2 eV (0.61 on average) were 25% off, and 100% had the right sign. So rev-vdW-DF2 missed our pass mark (0.2 eV and 25%, with differences under 50% off and 85% right in sign). Trends between faces are barely tested. No measured case had a halogen, a precursor or a large ligand, or was on Mo or a compound.", "In all 26 whole reactions that were checked against tabulated enthalpies (of metal halides, carbonyls and RuO₄), all four methods put the way from the gaseous precursor to the film too far uphill, by a mean 1.6 to 1.9 eV a molecule (47% to 57% of the mean size). Their spread doesn't show this error, and how it's shared among the steps is unknown.", "That check is of clean faces. Among spectators only two values were checked, water's binding among O on Ru and CO's barrier to burning among O on Rh (with 0.44 of a layer, against the measured 0.5), and the mean absolute error was 0.18 eV (20% of the mean size) in rev-vdW-DF2, 0.33 (37%) in r²SCAN+rVV10, 0.18 (21%) in optB88-vdW and 0.27 (30%) in RPBE. These are too few for a pass.", "A lower arrangement may exist. A fragment that is no step's reactant has seldom had such a start.", "Of 161 random states and tops on covered faces, a search twice as long from another seed found one lower by over 0.1 eV for 29 (18%), by 1.12 eV at most, and only a higher one for 25. It found one for 1 of the 2 that had none.", "In 14 random cases with no spin in the narrower cells, VASP's r²SCAN+rVV10 gave the saddles' heights over their two ends within 0.008 eV of this program's on average (1.0% of their mean size), and 0.04 eV at worst."], "search": "The learned potential PET-MAD relaxed 56 starts, and then 32 changes to the lowest. The starts brought the free molecule down onto the layer or into a hole in it, or took its poses from the clean face, so a lower form may lie behind a barrier. Another learned potential relaxed the lowest again. DFT relaxed 7 of the proposed structures.", "reaction": "Al(C2H5)3(g) → Al(C2H5)3*", "its_energy_eV": {"covered": {"rev-vdW-DF2": -1.76, "r²SCAN+rVV10": -1.97, "optB88-vdW": -1.93, "RPBE": -0.12, "range": "1.85 eV, 128% of their mean size (0.21 eV without RPBE)", "signs": "agree"}, "clean": {"rev-vdW-DF2": -1.69, "r²SCAN+rVV10": -1.89, "optB88-vdW": -1.69, "RPBE": -0.3}}, "rise_from_the_clean_face_eV": {"rev-vdW-DF2": -0.07, "r²SCAN+rVV10": -0.08, "optB88-vdW": -0.24, "RPBE": 0.18, "range": "0.42 eV, 295% of their mean size (0.17 eV without RPBE)", "signs": "differ, but only by RPBE's"}, "entrance": "PET-MAD pressed the molecule through the layer onto the slab and lifted it off in several ways, and DFT relaxed only the highest point of the lowest one or two, with the height of its centre held and springs that keep its bonds from stretching far, which can raise it. A point whose layer then moved by over 0.8 Å is passed over, so the easiest way in may be lower. It lay 2.1 Å from the slab, and at -0.58 eV against the free molecule in rev-vdW-DF2. So no clear barrier over the gas was seen, but the potential may hide one further in.", "in_rev-vdW-DF2": {"bonded": "C to 1 Al; Al to a spectator's Cl", "bonded_on_the_clean_face": "Al to 4 Al and 1 Ru; C to 1 Al (×2)", "bonds_to_the_slab_Å": {"C16–Al(s)": [2.06]}, "own_bonds_Å": {"Al1–C2": 1.96, "C2–C5": 1.54, "Al1–C9": 1.97, "C9–C12": 1.53, "Al1–C16": 2.29, "C16–C19": 1.53}, "bader_charge_e": 0.04, "bader_charges_e": {"Al1": 2.25, "C2": -0.68, "C5": 0.04, "C9": -0.66, "C12": 0.02, "C16": -0.8, "C19": 0.0}, "work_function_eV": {"the_layer_alone": 5.76, "with_it": 4.94}, "to_the_nearest_spectators_Å": ["Al1–Cl(l) 2.34", "H18–Cl(l) 2.49", "H21–Cl(l) 2.70"], "structure_Å": "Al1 0.00 0.00 3.71; C2 0.78 1.32 4.93; H3 0.25 1.23 5.90; H4 0.55 2.34 4.57; C5 2.29 1.17 5.15; H6 2.86 1.32 4.22; H7 2.56 0.16 5.52; H8 2.67 1.90 5.88; C9 -0.91 -1.68 4.17; H10 -0.23 -2.22 4.85; H11 -1.81 -1.46 4.77; C12 -1.29 -2.59 3.00; H13 -0.40 -2.84 2.38; H14 -1.72 -3.56 3.31; H15 -2.06 -2.13 2.35; C16 -1.23 1.04 2.08; H17 -1.33 -0.06 2.07; H18 -0.19 1.41 2.17; C19 -2.25 1.78 2.95; H20 -2.16 2.87 2.80; H21 -3.27 1.48 2.69; H22 -2.14 1.60 4.04; Al(s) -1.33 1.24 0.03; Cl(l) 1.63 -0.69 2.19; Cl(l) 1.77 2.92 1.81; Cl(l) -5.57 0.19 2.13"}, "notes": ["Al(C2H5)3* is bound differently on the clean face (Al to 4 Al and 1 Ru; C to 1 Al (×2)), so the two faces' values are of unlike states."], "run_times": ["a search for a fragment's layers with the learned potential PET-MAD (104 atoms): 2,814 s on 16 vCPUs (AMD EPYC).", "anneals by molecular dynamics, and relaxations with a learned potential, and not DFT (90 atoms): 114 s on one shared H100.", "relaxations with a learned potential, and not DFT, 2 runs (90 to 112 atoms): 1 to 2 s each on one shared H100.", "rev-vdW-DF2 relaxation of a slab in our DFT code, 12 runs (90 to 112 atoms): 58 to 422 s each on 16 vCPUs (AMD EPYC, Intel Xeon).", "rev-vdW-DF2 single point on a slab in our DFT code, with a search for lower electronic states, 6 runs (90 to 112 atoms): 48 to 1,006 s each on 16 vCPUs (AMD EPYC, Intel Xeon).", "a search for a fragment's poses with the learned potential PET-MAD (106 atoms): 1,202 s on 16 vCPUs (AMD EPYC).", "a search for a fragment's poses among spectators with the learned potential PET-MAD (112 atoms): 946 s on 16 vCPUs (AMD EPYC).", "r²SCAN+rVV10 single point on a slab in our DFT code, with a search for lower electronic states, 3 runs (90 to 112 atoms): 143 to 437 s each on 16 vCPUs (AMD EPYC, Intel Xeon).", "optB88-vdW single point on a slab in our DFT code, with a search for lower electronic states, 3 runs (90 to 112 atoms): 124 to 161 s each on 16 vCPUs (Intel Xeon).", "RPBE single point on a slab in our DFT code, with a search for lower electronic states, 3 runs (90 to 112 atoms): 31 to 103 s each on 16 vCPUs (AMD EPYC, Intel Xeon).", "rev-vdW-DF2 force constants of an adsorbate by finite differences in our DFT code, 4 runs (112 atoms): 491 to 1,117 s each on 16 vCPUs (AMD EPYC, Intel Xeon).", "rev-vdW-DF2 relaxation with a molecule's height held in our DFT code, with the learned potential PET-MAD choosing the steps, 2 runs (112 atoms): 197 to 232 s each on 16 vCPUs (AMD EPYC, Intel Xeon)."]}